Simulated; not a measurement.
{"formula": "NbVP", "space_group": "Pnma", "property": "Raman spectrum", "method": {"name": "harmonic modes at Γ, from force constants by perturbation theory in r²SCAN", "program": "The DFT code, with our own scripts for the modes and their symmetries", "known_error": "In our tests on 8 metals, half of 23 measured Raman lines were met within 2.1%, but three were 13 to 15% off."}, "notes": ["Only a few kinds of bond are examined in naming a mode's motion, so it may also stretch others.", "The lines' areas aren't calculated.", "The k-points can move a metal's low modes far: in our tests a denser mesh raised one by half in one metal, and made a large imaginary one real in another."], "caution": "Some of these results are doubtful; see the notes after them.", "structure": {"cell": {"a": 6.39, "b": 3.403, "c": 7.693}, "sites": [["Nb", "4c", 0.039, 0.25, 0.1679], ["V", "4c", 0.1361, 0.25, 0.5573], ["P", "4c", 0.2604, 0.25, 0.8605]], "relaxed_in": "r²SCAN", "starting_structure": "a calculated one from the Materials Project"}, "values": {"lines_allowed_by_symmetry": 18, "strongest_line_cm-1": null, "strongest_line_percent_of_area": null, "strongest_line_efficiency_1e-9_per_cm_per_sr": null, "total_efficiency_1e-9_per_cm_per_sr": null, "lines": [{"frequency_cm-1": 137, "symmetry": "Ag", "kinetic_energy_and_motion": "Nb 81%, P 15%"}, {"frequency_cm-1": 157, "symmetry": "B2g", "kinetic_energy_and_motion": "Nb 95%"}, {"frequency_cm-1": 157, "symmetry": "B1g", "kinetic_energy_and_motion": "Nb 85%"}, {"frequency_cm-1": 160, "symmetry": "Ag", "kinetic_energy_and_motion": "Nb 79%"}, {"frequency_cm-1": 179, "symmetry": "B2g", "kinetic_energy_and_motion": "Nb 97%"}, {"frequency_cm-1": 185, "symmetry": "B3g", "kinetic_energy_and_motion": "Nb 100%"}, {"frequency_cm-1": 224, "symmetry": "B3g", "kinetic_energy_and_motion": "V 79%, P 21%"}, {"frequency_cm-1": 231, "symmetry": "B1g", "kinetic_energy_and_motion": "V 82%"}, {"frequency_cm-1": 243, "symmetry": "Ag", "kinetic_energy_and_motion": "V 50%, P 29%, Nb 20%"}, {"frequency_cm-1": 269, "symmetry": "Ag", "kinetic_energy_and_motion": "V 65%, P 22%"}, {"frequency_cm-1": 273, "symmetry": "B2g", "kinetic_energy_and_motion": "V 76%, P 22%"}, {"frequency_cm-1": 318, "symmetry": "B2g", "kinetic_energy_and_motion": "V 85%; stretches V–P"}, {"frequency_cm-1": 351, "symmetry": "B2g", "kinetic_energy_and_motion": "P 75%, V 22%; stretches V–P"}, {"frequency_cm-1": 358, "symmetry": "Ag", "kinetic_energy_and_motion": "P 61%, V 32%; stretches V–P"}, {"frequency_cm-1": 391, "symmetry": "B2g", "kinetic_energy_and_motion": "P 84%; stretches V–P"}, {"frequency_cm-1": 395, "symmetry": "B3g", "kinetic_energy_and_motion": "P 79%, V 21%; stretches V–P"}, {"frequency_cm-1": 401, "symmetry": "B1g", "kinetic_energy_and_motion": "P 74%, V 17%; stretches V–P"}, {"frequency_cm-1": 447, "symmetry": "Ag", "kinetic_energy_and_motion": "P 62%, V 38%; stretches V–P"}], "optical_modes_by_where_symmetry_allows_them": {"Raman": "6Ag + 3B1g + 6B2g + 3B3g", "infrared": "5B1u + 2B2u + 5B3u", "neither Raman nor infrared": "3Au"}}, "ground_state": {"method": "r²SCAN", "program": "dft", "energy_above_hull_meV_per_atom": 0, "magnetic_order": "none"}, "notes_on_the_results": {"notes": ["In r²SCAN the crystal has no gap, so any laser would be in resonance.", "A separate calculation of its harmonic spectrum, by frozen waves, found no imaginary mode at its own wavevectors."]}, "run_times": {"this_property": ["r²SCAN DFPT Γ-point phonons with their ground state (12 atoms, 540 k-points): 17 min on 16 vCPUs (AMD EPYC)."]}}